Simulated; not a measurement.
{"formula": "C34H18O20Sr5", "space_group": "P-1", "property": "electric field gradients and quadrupole couplings", "method": {"name": "r²SCAN+rVV10", "program": "dft", "known_error": "In our tests on 74 crystals, 83 quadrupole couplings of various elements lay typically 10% from the measured ones, and within 25% four times in five, though small ones can be far off."}, "notes": ["The gradients are for atoms at rest. Vzz is the tensor's principal value of largest size. A coupling is the size of eQVzz/h, for the isotope's tabulated quadrupole moment Q (Stone, IAEA, INDC(NDS)-0833, 2021). A site's number counts its element's sites in the structure's order.", "Our tests had no ²H. Where water or a CH₃, NH₃ or NH₄ group turns, a measured coupling is an average, and can be far smaller.", "The remaining notes are on the crystal's structure and ground state.", "The gap in r²SCAN+rVV10 is typically 20 to 30% too narrow, by our tests."], "caution": "Some of these results are doubtful; see the notes after them.", "structure": {"cell": {"a": 6.954, "b": 10.148, "c": 12.322, "alpha": 91.33, "beta": 89.66, "gamma": 104.2}, "sites": [["Sr", "1a", 0, 0, 0], ["Sr", "2i", 0.1247, 0.3787, 0.1169], ["Sr", "2i", 0.4315, 0.7898, 0.0553], ["H", "2i", -0.0242, 0.1832, 0.6701], ["H", "2i", 0.0758, 0.3114, 0.4973], ["H", "2i", 0.1111, 0.8757, 0.6317], ["H", "2i", 0.1901, 0.1529, 0.3756], ["H", "2i", 0.2644, 0.8266, 0.4574], ["H", "2i", 0.3052, 0.5359, 0.5063], ["H", "2i", 0.3699, 0.6419, 0.3557], ["H", "2i", 0.4303, 0.641, 0.6842], ["H", "2i", 0.3846, 0.1855, 0.5471], ["C", "2i", 0.0724, 0.285, 0.6711], ["C", "2i", 0.0831, 0.2616, 0.8699], ["C", "2i", 0.1298, 0.3547, 0.5759], ["C", "2i", 0.1406, 0.344, 0.7714], ["C", "2i", 0.2594, 0.4827, 0.5807], ["C", "2i", 0.2649, 0.8706, 0.6285], ["C", "2i", 0.2681, 0.4745, 0.7765], ["C", "2i", 0.2797, 0.92, 0.8279], ["C", "2i", 0.2963, 0.5719, 0.2898], ["C", "2i", 0.31, 0.1015, 0.1758], ["C", "2i", 0.3273, 0.5507, 0.8817], ["C", "2i", 0.3288, 0.5417, 0.6803], ["C", "2i", 0.3508, 0.8426, 0.5315], ["C", "2i", 0.3418, 0.1439, 0.3763], ["C", "2i", 0.3757, 0.892, 0.7238], ["C", "2i", 0.4262, 0.1151, 0.2782], ["C", "2i", 0.4519, 0.1642, 0.4712], ["O", "2i", 0.0888, 0.8146, 0.1245], ["O", "2i", 0.1521, 0.1408, 0.1759], ["O", "2i", 0.1918, 0.5473, 0.9528], ["O", "2i", 0.1948, 0.457, 0.3138], ["O", "2i", 0.205, 0.8214, 0.8887], ["O", "2i", 0.2115, 0.2677, 0.9442], ["O", "2i", 0.2736, 0.0406, 0.848], ["O", "2i", 0.3235, 0.6153, 0.1938], ["O", "2i", 0.3738, 0.0515, 0.091], ["O", "2i", 0.5008, 0.6222, 0.8942]], "relaxed_in": "r²SCAN+rVV10", "starting_structure": "a measured one from the Crystallography Open Database"}, "values": {"sites": {"Sr1": {"Vzz_1e21_V_per_m2": 2.38, "asymmetry": 0.9, "isotope": "87Sr", "quadrupole_coupling_size_MHz": 17.6, "highest_NQR_line_MHz": 2.72}, "Sr2": {"Vzz_1e21_V_per_m2": -3.44, "asymmetry": 0.82, "isotope": "87Sr", "quadrupole_coupling_size_MHz": 25.4, "highest_NQR_line_MHz": 3.98}, "Sr3": {"Vzz_1e21_V_per_m2": -4.04, "asymmetry": 0.74, "isotope": "87Sr", "quadrupole_coupling_size_MHz": 29.8, "highest_NQR_line_MHz": 4.74}, "H1": {"Vzz_1e21_V_per_m2": 2.86, "asymmetry": 0.06, "isotope": "2H", "quadrupole_coupling_size_MHz": 0.198, "highest_NQR_line_MHz": 0.151}, "H2": {"Vzz_1e21_V_per_m2": 2.89, "asymmetry": 0.04, "isotope": "2H", "quadrupole_coupling_size_MHz": 0.199, "highest_NQR_line_MHz": 0.152}, "H3": {"Vzz_1e21_V_per_m2": 2.92, "asymmetry": 0.07, "isotope": "2H", "quadrupole_coupling_size_MHz": 0.202, "highest_NQR_line_MHz": 0.155}, "H4": {"Vzz_1e21_V_per_m2": 2.96, "asymmetry": 0.04, "isotope": "2H", "quadrupole_coupling_size_MHz": 0.205, "highest_NQR_line_MHz": 0.156}, "H5": {"Vzz_1e21_V_per_m2": 2.9, "asymmetry": 0.06, "isotope": "2H", "quadrupole_coupling_size_MHz": 0.2, "highest_NQR_line_MHz": 0.153}, "H6": {"Vzz_1e21_V_per_m2": 2.93, "asymmetry": 0.04, "isotope": "2H", "quadrupole_coupling_size_MHz": 0.203, "highest_NQR_line_MHz": 0.154}, "H7": {"Vzz_1e21_V_per_m2": 2.53, "asymmetry": 0.05, "isotope": "2H", "quadrupole_coupling_size_MHz": 0.175, "highest_NQR_line_MHz": 0.133}, "H8": {"Vzz_1e21_V_per_m2": 2.9, "asymmetry": 0.06, "isotope": "2H", "quadrupole_coupling_size_MHz": 0.2, "highest_NQR_line_MHz": 0.153}, "H9": {"Vzz_1e21_V_per_m2": 2.86, "asymmetry": 0.07, "isotope": "2H", "quadrupole_coupling_size_MHz": 0.198, "highest_NQR_line_MHz": 0.152}, "C1": {"Vzz_1e21_V_per_m2": 2.96, "asymmetry": 0.18}, "C2": {"Vzz_1e21_V_per_m2": 4.05, "asymmetry": 0.36}, "C3": {"Vzz_1e21_V_per_m2": 3.27, "asymmetry": 0.1}, "C4": {"Vzz_1e21_V_per_m2": 2.33, "asymmetry": 0.38}, "C5": {"Vzz_1e21_V_per_m2": 3.39, "asymmetry": 0.02}, "C6": {"Vzz_1e21_V_per_m2": 2.57, "asymmetry": 0.16}, "C7": {"Vzz_1e21_V_per_m2": 2.37, "asymmetry": 0.49}, "C8": {"Vzz_1e21_V_per_m2": 4.24, "asymmetry": 0.27}, "C9": {"Vzz_1e21_V_per_m2": 4.01, "asymmetry": 0.37}, "C10": {"Vzz_1e21_V_per_m2": 3.99, "asymmetry": 0.35}, "C11": {"Vzz_1e21_V_per_m2": 4.0, "asymmetry": 0.32}, "C12": {"Vzz_1e21_V_per_m2": 3.38, "asymmetry": 0.16}, "C13": {"Vzz_1e21_V_per_m2": 3.27, "asymmetry": 0.13}, "C14": {"Vzz_1e21_V_per_m2": 3.29, "asymmetry": 0.14}, "C15": {"Vzz_1e21_V_per_m2": 2.91, "asymmetry": 0.22}, "C16": {"Vzz_1e21_V_per_m2": 2.04, "asymmetry": 0.43}, "C17": {"Vzz_1e21_V_per_m2": 2.93, "asymmetry": 0.06}, "O1": {"Vzz_1e21_V_per_m2": -13.5, "asymmetry": 0.42, "Vzz_axis": "at 88° to its shortest bond (to C)", "isotope": "17O", "quadrupole_coupling_size_MHz": 8.37, "highest_NQR_line_MHz": 2.43}, "O2": {"Vzz_1e21_V_per_m2": -12.9, "asymmetry": 0.48, "Vzz_axis": "at 88° to its shortest bond (to C)", "isotope": "17O", "quadrupole_coupling_size_MHz": 7.98, "highest_NQR_line_MHz": 2.3}, "O3": {"Vzz_1e21_V_per_m2": -12.0, "asymmetry": 0.74, "Vzz_axis": "at 89° to its shortest bond (to C)", "isotope": "17O", "quadrupole_coupling_size_MHz": 7.43, "highest_NQR_line_MHz": 2.05}, "O4": {"Vzz_1e21_V_per_m2": -12.9, "asymmetry": 0.32, "Vzz_axis": "at 88° to its shortest bond (to C)", "isotope": "17O", "quadrupole_coupling_size_MHz": 7.96, "highest_NQR_line_MHz": 2.34}, "O5": {"Vzz_1e21_V_per_m2": -12.2, "asymmetry": 0.7, "Vzz_axis": "at 88° to its shortest bond (to C)", "isotope": "17O", "quadrupole_coupling_size_MHz": 7.53, "highest_NQR_line_MHz": 2.09}, "O6": {"Vzz_1e21_V_per_m2": -11.9, "asymmetry": 0.75, "Vzz_axis": "at 88° to its shortest bond (to C)", "isotope": "17O", "quadrupole_coupling_size_MHz": 7.39, "highest_NQR_line_MHz": 2.03}, "O7": {"Vzz_1e21_V_per_m2": -12.5, "asymmetry": 0.47, "Vzz_axis": "at 89° to its shortest bond (to C)", "isotope": "17O", "quadrupole_coupling_size_MHz": 7.72, "highest_NQR_line_MHz": 2.23}, "O8": {"Vzz_1e21_V_per_m2": -11.4, "asymmetry": 0.75, "Vzz_axis": "at 90° to its shortest bond (to C)", "isotope": "17O", "quadrupole_coupling_size_MHz": 7.03, "highest_NQR_line_MHz": 1.94}, "O9": {"Vzz_1e21_V_per_m2": -12.2, "asymmetry": 0.75, "Vzz_axis": "at 88° to its shortest bond (to C)", "isotope": "17O", "quadrupole_coupling_size_MHz": 7.56, "highest_NQR_line_MHz": 2.08}, "O10": {"Vzz_1e21_V_per_m2": -13.0, "asymmetry": 0.48, "Vzz_axis": "at 89° to its shortest bond (to C)", "isotope": "17O", "quadrupole_coupling_size_MHz": 8.04, "highest_NQR_line_MHz": 2.32}}}, "ground_state": {"method": "r²SCAN+rVV10", "program": "dft", "energy_above_hull_meV_per_atom": 165, "magnetic_order": "none"}, "notes_on_the_results": {"notes": ["By Löwdin's projections, O1's p orbital along the axis of Vzz holds 1.82 electrons, and the two across it 1.50 each on average; O10's p orbital along the axis of Vzz holds 1.81 electrons, and the two across it 1.50 each on average; O2's p orbital along the axis of Vzz holds 1.82 electrons, and the two across it 1.50 each on average. These counts move charge from anions to cations, so they compare only between sites with like neighbours, and to about 0.03 electron. In our tests such counts followed large changes of a gradient, but not always those of about 10%.", "Where the asymmetry is near 1, Vzz's sign and axis say little."]}, "run_times": {"this_property": ["r²SCAN+rVV10 single point with electric field gradients (77 atoms, 60 k-points): 50 s on 16 vCPUs (AMD EPYC).", "r²SCAN+rVV10 single point (77 atoms, 60 k-points): 84 s on 16 vCPUs (AMD EPYC).", "Together these used 36 vCPU-minutes."]}}